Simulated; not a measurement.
{"formula": "Cs3LaY2S6", "space_group": "C2/m", "property": "lattice thermal conductivity", "of": {"temperature_K": 300}, "method": {"name": "the phonons' Boltzmann equation with three-phonon, four-phonon and isotope scattering, and wave-like tunnelling between branches, on forces from r²SCAN+rVV10", "program": "The DFT code, phono3py 4.13 and FourPhonon 1.3, with our own scripts for the force constants", "known_error": "In our test of r²SCAN near 300 K on 44 crystals that are bonded in three dimensions, it lay typically 13% above single crystals' measured values and 50% above polycrystals', and one in ten was off by a factor of 2."}, "notes": ["La and Y are ordered here on sites with like surroundings, over which a real sample may mix them at random. The conductivity is the ordered model's. Scattering by disorder is left out, so the disordered alloy's may be several times lower, above all where it mixes unlike masses.", "The conductivity is a mean over directions, for the perfect lattice as it is at 0 K, whether or not that survives to this temperature.", "The force constants were fitted to the forces in 118 randomly displaced supercells, with Born charges found by perturbation theory with r²SCAN.", "The strongest bonds set the cubic forces' share, which says little of a loosely held atom.", "The carriers' medians are weighted by the heat that each mode carries, and that of the free path needn't be the product of the other two. These medians follow whichever modes still carry the heat, so more scattering can raise them.", "Branches are counted from the lowest at each wavevector.", "The phonons' mesh has 810 wavevectors, and a listed mode's share of the heat is that of all its equivalent wavevectors together. The modes nearest Γ also stand for the longer waves that the mesh misses, so their shares, and those of the lowest frequencies, depend on the mesh.", "Tunnelling between branches is in the conductivity, and is left out of the shares of the heat and of the medians.", "An element's sites are numbered in the order in which the structure lists them.", "Wavevectors q are in the reciprocal axes of the conventional cell.", "The remaining notes are on the crystal's structure and ground state.", "The gap in r²SCAN+rVV10 is typically 20 to 30% too narrow, by our tests."], "values": {"conductivity_W_per_m_K": 2.6, "conductivity_by_axis_W_per_m_K": {"a": 3.1, "b": 2.7, "c": 2.2}, "principal_conductivities_W_per_m_K": [2.1, 2.7, 3.1], "isotopically_pure_conductivity_W_per_m_K": 2.6, "conductivity_in_100_nm_grains_W_per_m_K": 1.8, "conductivity_by_axis_within_one_100_nm_grain_W_per_m_K": {"a": 2.1, "b": 2.0, "c": 1.3}, "frequency_below_which_heat_is_carried_in_100_nm_grains_cm-1": {"50%": 53, "90%": 138}, "percent_of_heat_by_the_lowest_three_branches_in_100_nm_grains": 50, "lattice_thermal_diffusivity_mm2_per_s": 2.0, "isochoric_heat_capacity_MJ_per_m3_K": 1.31, "heat_carriers": {"median_free_path_nm": 28, "median_speed_km_per_s": 2.2, "median_lifetime_ps": 13, "percent_of_heat_capacity_that_carries_half_the_heat": 1.2}, "frequency_below_which_heat_is_carried_cm-1": {"50%": 40, "90%": 123}, "percent_of_heat_by_frequency_cm-1": {"0 to 20": 12, "20 to 40": 37, "40 to 60": 18, "60 to 80": 9, "80 to 100": 6, "100 to 120": 6, "120 to 140": 5, "140 to 160": 2, "over 160": 4}, "percent_of_heat_by_branch": {"1": 25, "2": 18, "3": 20, "4": 2, "5": 3, "6": 2, "7 to 36": 30}, "modes_that_carry_the_most_heat": [{"branch": 3, "at": "q = (1/9, 0, 0)", "equivalent_wavevectors": 2, "frequency_cm-1": 22, "speed_km_per_s": 4.0, "lifetime_ps": 97, "percent_of_heat": 3.4}, {"branch": 3, "at": "q = (0, 0, 1/9)", "equivalent_wavevectors": 2, "frequency_cm-1": 20, "speed_km_per_s": 4.4, "lifetime_ps": 90, "percent_of_heat": 3.1}, {"branch": 3, "at": "q = (0, 1/5, 0)", "equivalent_wavevectors": 2, "frequency_cm-1": 23, "speed_km_per_s": 4.1, "lifetime_ps": 56, "percent_of_heat": 2.2}, {"branch": 2, "at": "q = (1/9, 0, −1/9)", "equivalent_wavevectors": 2, "frequency_cm-1": 14, "speed_km_per_s": 2.3, "lifetime_ps": 150, "percent_of_heat": 1.7}, {"branch": 1, "at": "q = (1/9, 0, −1/9)", "equivalent_wavevectors": 2, "frequency_cm-1": 12, "speed_km_per_s": 2.2, "lifetime_ps": 170, "percent_of_heat": 1.7}, {"branch": 3, "at": "q = (0, 1/5, 1/9)", "equivalent_wavevectors": 4, "frequency_cm-1": 30, "speed_km_per_s": 4.2, "lifetime_ps": 21, "percent_of_heat": 1.4}, {"branch": 1, "at": "q = (1/9, 0, 1/9)", "equivalent_wavevectors": 2, "frequency_cm-1": 20, "speed_km_per_s": 2.5, "lifetime_ps": 130, "percent_of_heat": 1.3}, {"branch": 2, "at": "q = (0, 1/5, 1/9)", "equivalent_wavevectors": 4, "frequency_cm-1": 18, "speed_km_per_s": 2.7, "lifetime_ps": 51, "percent_of_heat": 1.3}], "heat_capacity_weighted_anharmonic_linewidth_percent_of_frequency": 1.6, "cubic_forces_at_classical_thermal_displacements_percent_of_harmonic": 19, "four_phonon_percent_of_heat_carrying_phonons_scattering": 10, "tunnelling_percent_of_conductivity": 5}, "structure": {"cell": {"a": 7.179, "b": 12.434, "c": 8.376, "beta": 106.6}, "sites": [["Cs", "2a", 0, 0, 0], ["Cs", "4g", 0, 0.3354, 0], ["La", "2d", 0, 0.5, 0.5], ["Y", "4h", 0, 0.1668, 0.5], ["S", "4i", 0.2156, 0, 0.6843], ["S", "8j", 0.2348, 0.327, 0.6854]], "relaxed_in": "r²SCAN+rVV10", "starting_structure": "a calculated one from the Alexandria database"}, "ground_state": {"method": "r²SCAN+rVV10", "program": "dft", "energy_above_hull_meV_per_atom": 8, "magnetic_order": "none"}, "notes_on_the_results": {"notes": ["The direction of the lowest principal value lies along the normal to a and b.", "The conductivity would be 12% higher without four-phonon scattering, and 1% lower in the relaxation-time approximation.", "Our own correction for the longest sound waves, which phono3py's mesh samples poorly, gives 11% of the conductivity.", "The grains' walls are taken to scatter every phonon. The conductivity in grains includes 0.13 W/(m K) of tunnelling, which was calculated again with the walls' scattering added to the modes' widths. The values by axis within one grain include tunnelling.", "Tunnelling isn't calculated again for the mean values without four-phonon scattering and with one isotope of each element, but is held at 0.13 W/(m K).", "By the fitted force constants, the lowest optical mode at Γ is 60 cm⁻¹, moving the atoms mostly along b, with 78% of its kinetic energy on Cs (78% on Cs1) and 10% on La; and the lowest mode of the waves that double the cell, at q = (0, 0, 1/2), is 43 cm⁻¹, moving the atoms mostly along b, with 38% of its kinetic energy on Y, 32% on La and 30% on S (20% on S2). A mode can be low because its atoms are heavy, so these shares needn't show which atom is held most loosely.", "A separate calculation of its harmonic spectrum, by frozen waves, found no imaginary mode at its own wavevectors."]}, "run_times": {"this_property": ["Drawing of randomly displaced supercells: 1 s on 4 vCPUs (Intel Xeon).", "r²SCAN+rVV10 single point, 122 runs: from 7 s (36 atoms, 6 k-points) to 61 s (36 atoms, 24 k-points) on 16 vCPUs (Intel Xeon), summing to 35 min.", "r²SCAN DFPT permittivity and Born charges with their ground state (12 atoms, 48 k-points, further k-points of its own for the field's response): 14 s on 16 vCPUs (Intel Xeon).", "phono3py and FourPhonon, phonon Boltzmann transport with three-phonon scattering and randomly sampled four-phonon processes, after a fit of force constants to given forces (12 atoms, 810 three-phonon q-points): 7.8 min on 16 vCPUs (AMD EPYC).", "Together these used 12 vCPU-hours."]}}